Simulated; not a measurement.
{"formula": "K3InO3", "space_group": "P-1", "property": "refractive index and optical absorption", "method": {"name": "r²SCAN by independent particles, moved to HSE06's gap, without excitons, local fields, phonons or spin–orbit coupling", "program": "dft", "known_error": "In our tests on 54 crystals with direct gaps over 1.2 eV, it missed the refractive index measured below the gap by 3% on average, while Abbe numbers were about a quarter too high, and absorption near the edge was often only half the measured."}, "notes": ["The onsets share the error of HSE06's gap. In our tests on 31 oxides and halides of Zn, Cd, Ga, In, Ge, Sn or Sb, HSE06's gap was nearly always narrower than the measured one, by 0.55 eV on average.", "The remaining notes are on the crystal's structure and ground state.", "The gap of an oxide of Zn, Cd, In or tetravalent Sn in r²SCAN is often half the real one."], "values": {"refractive_index_at_long_wavelengths": 1.7, "electronic_permittivity": 2.88, "refractive_index_at_589_nm": 1.75, "refractive_index_at_589_nm_by_polarisation": {"at 51° from a": 1.69, "at 39° from a": 1.76, "at 21° from b": 1.79}, "birefringence_at_long_wavelengths": 0.084, "birefringence_at_589_nm": 0.1, "abbe_number": 18, "onset_of_direct_absorption_at_1_per_μm_eV": 3.45, "onset_above_band_gap_eV": 0.05, "onset_of_direct_absorption_at_10_per_μm_eV": 3.99, "direct_absorption_at_589_nm_per_μm": 0, "efficiency_of_an_ideal_solar_cell_0.5_μm_thick_by_direct_absorption_percent": 1.4}, "structure": {"cell": {"a": 6.532, "b": 6.68, "c": 7.203, "alpha": 65.39, "beta": 90.29, "gamma": 85.33}, "sites": [["K", "2i", 0.0651, 0.2602, 0.4396], ["K", "2i", 0.1417, 0.2685, 0.9748], ["K", "2i", 0.4342, 0.7644, 0.7517], ["In", "2i", 0.3658, 0.6778, 0.3197], ["O", "2i", 0.2478, 0.5819, 0.1104], ["O", "2i", 0.2568, 0.96, 0.3419], ["O", "2i", 0.3152, 0.4246, 0.62]], "relaxed_in": "r²SCAN", "starting_structure": "a calculated one from the Open Quantum Materials Database"}, "ground_state": {"method": "r²SCAN", "program": "dft", "energy_above_hull_meV_per_atom": 9, "magnetic_order": "none"}, "notes_on_the_results": {"notes": ["Every transition is moved up by 0.97 eV, which makes the least direct gap 3.40 eV, as in HSE06. That is also its band gap.", "The transition across r²SCAN's least direct gap, at Γ, is weak: its Kane energy 2|p|²/m is 0.78 eV, as a mean over polarisations. The first transition at that point whose mean Kane energy is 1 eV or more lies 0.17 eV higher.", "Some polarisation reaches 1 per μm at 3.40 eV, and at 3.59 eV all of them do, a spread of 0.19 eV. The first polarisation lies at 46° from b and the last at 38° from a, 87° apart.", "Up to 10 eV, the mean ε₂, smoothed by 0.1 eV, has 5 peaks, of which the lowest in energy and the most prominent are 1.5 at 4.7 eV, 1.5 at 5.6 eV, 1.8 at 6.7 eV and 2.1 at 8.3 eV."]}, "run_times": {"this_property": ["HSE06 single point with band energies (14 atoms, 36 k-points, bands at 6 k-points): 20 s on 16 vCPUs (Intel Xeon).", "r²SCAN single point with independent-particle optics (14 atoms, 72 k-points, 113 bands, k·p interpolation between the k-points): 91 s on 4 vCPUs (Intel Xeon).", "r²SCAN single point with independent-particle optics (14 atoms, 72 k-points, 1 k-point for the optics, 23 empty bands): 23 s on 4 vCPUs (AMD EPYC).", "Together these used 13 vCPU-minutes."]}}